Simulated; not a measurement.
{"material": "amorphous Sn₆₈Zn₃₂ oxide", "family": "amorphous oxide semiconductors", "design": {"base": "Sn", "second": "Zn", "second_percent": 32, "third": null, "third_percent": 0, "fourth": null, "fourth_percent": 0}, "nominal_atomic_percent": {"O": 62.69, "Sn": 25.37, "Zn": 11.94}, "method": "One cell of this glass, which learned potentials quenched from the melt and DFT then relaxed. One cell's values scatter about the glass's. Springs kept the hot anions from pairing. So fast a quench leaves more disorder than a real glass has, and the composition may really crystallise or unmix. VASP then calculated the cells in r²SCAN+rVV10 at one k-point, without spin. A cell counts as relaxed if no force is over 0.15 eV/Å. A learned potential proposes how the ions follow a strain or a field, and directions in which it slides are pinned. That can leave one cell's modulus a fifth too high. The moduli are Voigt's averages, an upper bound. Neighbours are counted within 1.32 times the cation's usual distance to its three nearest anions, and their means are over the cations. The mean bond length averages each kind of bond's median. The formation energy is from the elements' crystals and molecules, whose runs had their own cutoff and k-meshes, with no correction. The electrons' responses are plain r²SCAN's. The spectrum is of independent electrons on a finer mesh, with the empty bands raised by HSE06's shift. Tauc's line is fitted where α is 30,000 to 200,000 per cm, and no gap is given where it ends well below the cells' lowest transitions. The index is at 633 nm, from ε∞ in a finite field, with that spectrum's dispersion.", "check_against_measurements": {"summary": "Against measurements on dense films and bulk glasses of oxides and oxynitrides, this method's mean error, and its root-mean-square error in a change, were: density 1% low and 5% (45 cases); Young's modulus 18% low and 21% (29 cases); index 1% high and 3% (34 cases); dielectric constant κ 3% low and 37% (76 cases); Tauc gap 13% low and 23% (31 cases, and 1 with no value). Over amorphous materials of all sorts, they were 1% high and 2% for 50 bond lengths, and 1% high and 13% for 53 coordination numbers. No formation energy or thermal conductivity was compared.", "properties": {"density": {"bar": "met", "least_change_taken_as_resolved": "12%"}, "Young's modulus": {"bar": "missed, with an error in a change of 21% (23% among films), against a bar of 11% and 64% for predicting no change", "least_change_taken_as_resolved": "26%"}, "refractive index": {"bar": "missed, with an error in a change of 4.1% among films, against a bar of 3.5% and 19% for predicting no change", "least_change_taken_as_resolved": "7%"}, "dielectric constant κ": {"bar": "missed, with an error in a change of 37% (45% among films), against a bar of 15% and 90% for predicting no change", "least_change_taken_as_resolved": "57%"}, "mean bond length": {"bar": "missed, with an error in a change of 2.7% among films, against a bar of 2% and 22% for predicting no change", "least_change_taken_as_resolved": "4%"}, "mean coordination number": {"bar": "missed, with an error in a change of 13% (15% among films), against a bar of 10% and 69% for predicting no change", "least_change_taken_as_resolved": "17%"}}}, "atoms_in_the_cell": {"O": 62, "Sn": 25, "Zn": 12}, "density_g_per_cm3": 6.134, "youngs_modulus_gpa": 113.2, "mean_coordination": 5.189, "mean_bond_length_angstrom": 2.04, "formation_energy_ev_per_atom": -1.686, "bulk_modulus_gpa": 100.522, "shear_modulus_gpa": 43.13, "failures": [], "structure_from_the_learned_potential": {"cubic_cell_side_angstrom": 10.871, "positions_angstrom": {"O": [[4.42, 4.614, 2.982], [6.868, 5.991, 6.946], [3.63, 1.632, 3.362], [1.61, 4.536, 7.762], [9.722, 0.866, 1.686], [1.009, 5.045, 1.933], [2.641, 2.631, 9.686], [10.753, 2.79, 6.835], [5.811, 3.893, 10.255], [5.534, 9.856, 3.816], [10.213, 9.979, 10.303], [0.439, 6.989, 9.462], [3.791, 3.003, 1.02], [8.41, 9.056, 4.905], [8.744, 8.376, 8.408], [3.822, 0.06, 8.418], [8.957, 0.43, 7.355], [5.021, 8.658, 7.455], [2.42, 10.764, 10.779], [0.598, 10.654, 3.84], [4.256, 5.927, 8.261], [2.495, 1.835, 7.057], [2.778, 10.076, 5.748], [9.513, 6.02, 6.69], [10.043, 8.68, 2.157], [1.349, 9.979, 8.154], [9.309, 3.536, 2.1], [6.816, 6.789, 9.702], [4.45, 6.659, 5.156], [7.504, 8.454, 1.559], [1.021, 5.126, 5.066], [7.419, 10.848, 2.291], [6.181, 4.288, 5.083], [7.214, 6.623, 4.018], [5.084, 1.275, 5.451], [6.105, 1.376, 8.62], [5.093, 0.397, 1.007], [10.641, 8.646, 6.555], [2.783, 5.315, 10.438], [5.123, 3.567, 7.728], [1.609, 7.919, 1.124], [5.108, 9.051, 10.621], [2.905, 10.126, 2.53], [9.069, 3.77, 4.733], [6.321, 5.712, 1.643], [0.108, 1.638, 9.283], [9.816, 6.281, 4.078], [0.225, 4.371, 10.408], [0.732, 2.776, 4.158], [1.318, 8.034, 4.356], [8.316, 1.223, 4.5], [3.115, 7.978, 9.325], [2.016, 7.316, 6.978], [8.517, 4.714, 9.211], [7.768, 3.24, 7.012], [6.364, 2.707, 2.637], [9.311, 6.087, 0.77], [7.695, 10.577, 10.361], [1.452, 1.998, 1.412], [3.596, 3.822, 5.568], [4.624, 7.871, 2.196], [8.417, 2.361, 10.14]], "Sn": [[1.934, 0.85, 9.017], [5.481, 3.991, 1.323], [9.226, 0.646, 9.38], [10.635, 4.461, 3.505], [5.177, 7.651, 9.128], [1.633, 3.409, 5.988], [0.341, 6.427, 0.531], [4.526, 1.639, 7.347], [0.319, 6.897, 5.679], [8.226, 1.883, 2.577], [9.064, 2.128, 6.099], [3.231, 1.035, 1.363], [1.09, 9.048, 2.717], [1.89, 3.701, 0.482], [2.166, 6.217, 8.671], [5.745, 9.476, 1.774], [7.082, 3.199, 8.854], [4.95, 5.26, 6.446], [8.903, 9.94, 1.046], [3.07, 9.098, 7.478], [5.307, 6.451, 3.382], [8.028, 5.355, 5.341], [4.888, 3.018, 4.201], [8.316, 6.465, 8.314], [3.871, 10.742, 4.298]], "Zn": [[10.725, 8.768, 8.749], [7.321, 10.406, 4.312], [7.538, 6.752, 0.637], [3.011, 8.926, 0.155], [5.766, 0.044, 9.981], [0.107, 3.542, 8.643], [9.241, 4.078, 0.173], [8.764, 9.322, 6.709], [4.033, 4.019, 9.364], [0.378, 1.377, 2.862], [0.796, 9.837, 5.525], [8.698, 7.827, 3.43]]}}, "structure_relaxed_by_dft": {"cubic_cell_side_angstrom": 10.87, "positions_angstrom": {"O": [[4.416, 4.611, 2.987], [6.87, 5.987, 6.95], [3.638, 1.634, 3.354], [1.595, 4.543, 7.764], [9.731, 0.86, 1.673], [1.015, 5.042, 1.937], [2.641, 2.635, 9.686], [10.763, 2.774, 6.833], [5.818, 3.888, 10.257], [5.529, 9.856, 3.804], [10.214, 9.966, 10.294], [0.432, 6.993, 9.457], [3.785, 3.012, 1.016], [8.382, 9.05, 4.908], [8.724, 8.37, 8.414], [3.83, 0.055, 8.422], [8.964, 0.429, 7.346], [5.029, 8.64, 7.454], [2.411, 10.772, 10.764], [0.575, 10.648, 3.862], [4.252, 5.918, 8.269], [2.507, 1.838, 7.056], [2.793, 10.073, 5.746], [9.515, 6.016, 6.685], [10.042, 8.683, 2.154], [1.342, 9.994, 8.12], [9.308, 3.538, 2.108], [6.812, 6.764, 9.697], [4.457, 6.651, 5.158], [7.506, 8.452, 1.565], [1.035, 5.132, 5.068], [7.415, 10.85, 2.28], [6.192, 4.268, 5.089], [7.212, 6.615, 4.019], [5.094, 1.27, 5.45], [6.126, 1.365, 8.605], [5.079, 0.394, 0.999], [10.626, 8.638, 6.556], [2.77, 5.328, 10.448], [5.137, 3.563, 7.728], [1.601, 7.919, 1.134], [5.121, 9.042, 10.62], [2.886, 10.132, 2.528], [9.081, 3.773, 4.738], [6.314, 5.716, 1.633], [0.1, 1.645, 9.289], [9.825, 6.29, 4.069], [0.216, 4.373, 10.414], [0.744, 2.78, 4.162], [1.329, 8.026, 4.356], [8.311, 1.233, 4.485], [3.11, 7.982, 9.328], [2.02, 7.322, 6.978], [8.545, 4.701, 9.202], [7.792, 3.235, 7.02], [6.367, 2.705, 2.626], [9.316, 6.094, 0.774], [7.691, 10.574, 10.358], [1.444, 1.999, 1.419], [3.602, 3.817, 5.575], [4.613, 7.871, 2.196], [8.402, 2.354, 10.161]], "Sn": [[1.926, 0.861, 8.999], [5.477, 3.994, 1.325], [9.223, 0.644, 9.378], [10.64, 4.468, 3.509], [5.174, 7.642, 9.135], [1.637, 3.421, 5.996], [0.349, 6.423, 0.529], [4.54, 1.632, 7.347], [0.322, 6.9, 5.675], [8.227, 1.876, 2.556], [9.074, 2.124, 6.085], [3.221, 1.042, 1.354], [1.079, 9.048, 2.731], [1.882, 3.699, 0.483], [2.161, 6.22, 8.668], [5.745, 9.473, 1.762], [7.084, 3.197, 8.854], [4.955, 5.255, 6.451], [8.903, 9.938, 1.04], [3.076, 9.101, 7.485], [5.305, 6.451, 3.376], [8.025, 5.349, 5.342], [4.888, 3.016, 4.201], [8.324, 6.456, 8.313], [3.871, 10.743, 4.29]], "Zn": [[10.72, 8.767, 8.732], [7.314, 10.415, 4.305], [7.543, 6.756, 0.635], [2.994, 8.931, 0.162], [5.756, 0.046, 9.974], [0.072, 3.558, 8.638], [9.23, 4.075, 0.183], [8.752, 9.318, 6.708], [4.037, 4.025, 9.364], [0.372, 1.376, 2.879], [0.804, 9.854, 5.565], [8.69, 7.829, 3.427]]}}, "run_times": ["melt and quench on the learned potential PET-MAD-S 1.6, 3 runs (99 atoms): 2,217 to 3,724 s each on 16 vCPUs (Intel Xeon).", "r²SCAN+rVV10 relaxation in VASP, 6 runs (99 to 102 atoms): 583 to 1,769 s each on 16 vCPUs (AMD EPYC, Intel Xeon).", "r²SCAN response to a field in VASP, 4 runs (99 to 102 atoms): 1,616 to 2,534 s each on 16 vCPUs (AMD EPYC, Intel Xeon).", "r²SCAN+rVV10 force constants in VASP, 4 runs (99 to 102 atoms): 1,382 to 2,644 s each on 16 vCPUs (AMD EPYC, Intel Xeon).", "r²SCAN+rVV10 elastic constants in VASP, 6 runs (99 to 102 atoms): 2,351 to 6,026 s each on 16 vCPUs (AMD EPYC, Intel Xeon).", "HSE06 levels in VASP, 4 runs (99 to 102 atoms): 190 to 397 s each on 16 vCPUs (AMD EPYC, Intel Xeon).", "r²SCAN optical spectrum in VASP, 4 runs (99 to 102 atoms): 1,143 to 3,076 s each on 16 vCPUs (AMD EPYC, Intel Xeon).", "melt and quench on the learned potential PET-MAD-S 1.6 (with VASP's single points, to correct its pressure), 3 runs (102 atoms): 2,657 to 4,125 s each on 16 vCPUs (AMD EPYC, Intel Xeon)."]}